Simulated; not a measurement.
{"formula": "CsK2GaBr4", "space_group": "Cmcm", "property": "spin–orbit splittings at the band edges", "method": {"name": "r²SCAN with spin–orbit coupling", "program": "dft", "known_error": "In our tests on 11 semiconductors with no atom heavier than tellurium, r²SCAN's split-off energies were typically 5% under the measured ones (in Carrier and Wei, arXiv:cond-mat/0403409), while its gaps are usually too narrow, and its spin splittings have had only one test against measurement (Sakano et al., arXiv:1205.3005)."}, "notes": ["The bands, and so the gap, were made self-consistent with spin–orbit coupling, with no atom moved.", "The crystal has an inversion, which with time reversal keeps every level twofold, so no band's spins are split.", "Coordinates of k are in the reciprocal axes of the conventional cell.", "The remaining notes are on the crystal's structure and ground state.", "The gap of a halide in r²SCAN+rVV10 is typically 25 to 35% too narrow, by our tests."], "structure": {"cell": {"a": 5.097, "b": 15.858, "c": 14.813}, "sites": [["Cs", "4c", 0, 0.1325, 0.25], ["K", "8f", 0, 0.3782, 0.0505], ["Ga", "4c", 0, 0.8773, 0.25], ["Br", "4a", 0, 0, 0], ["Br", "4c", 0, 0.4747, 0.25], ["Br", "8f", 0, 0.2506, 0.6165]], "relaxed_in": "r²SCAN+rVV10", "starting_structure": "a calculated one from the Alexandria database"}, "values": {"r²SCAN_gap_without_the_coupling_eV": 3.23, "r²SCAN_gap_with_the_coupling_eV": 3.22, "valence_top_at": "zone-boundary point k = (0.5, 0.5, 0)", "conduction_bottom_at": "zone-boundary point k = (0.5, 0.5, 0)", "valence_spin_splitting_meV": 0, "valence_spin_splitting_coefficient_α_eV_Å": 0, "conduction_spin_splitting_meV": 0, "conduction_spin_splitting_coefficient_α_eV_Å": 0}, "ground_state": {"method": "r²SCAN+rVV10", "program": "dft", "energy_above_hull_meV_per_atom": 129, "magnetic_order": "none"}, "notes_on_the_results": {"notes": ["Without the coupling, neither edge is a threefold level that lies clear of the other bands, so no split-off energy is given."]}, "run_times": {"this_property": ["r²SCAN single point, 2 runs (16 atoms): 7 s (24 k-points) and 13 s (80 k-points) on 4 vCPUs (AMD EPYC).", "r²SCAN single point with band energies (16 atoms, 24 k-points, bands at 29 k-points): 6 s on 16 vCPUs (AMD EPYC).", "r²SCAN single point with band energies (16 atoms, 24 k-points, bands at 9 k-points): 11 s on 4 vCPUs (AMD EPYC).", "r²SCAN+SOC single point with band energies (16 atoms, 24 k-points, with a search for the band edges over many further k-points): 12 s on 16 vCPUs (AMD EPYC).", "Together these used 6.9 vCPU-minutes."]}}